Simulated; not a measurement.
{"material": "amorphous SiO₂/largely crystalline HfO₂ with an oxide layer of 50% Li and 50% Sc", "family": "dipole layers between amorphous silica and largely crystalline hafnia", "design": {"dopant": "Sc", "codopant": "Li", "share": 50}, "added_cations_1e14_per_cm2": {"Li": 3.63, "Sc": 3.63}, "method": "Learned potentials made this structure. NEP89 quenched the two films, and PET-MAD relaxed them, and then, with every mass set to 25 u, melted the middle of the stack at 5000 K, held it at 3200 K for 4.5 ps, cooled it to 1400 K in 9 ps and then to 100 K, and relaxed it. r²SCAN at 500 eV (PAW, Γ point, dipole correction) then relaxed it for up to 12 steps, towards 0.12 eV/Å. Atoms tagged 0 stayed where the potentials put them, and those tagged 2 moved as one body. The undoped stacks' and crystalline oxides' values were calculated beforehand in the DFT code, with the same PAW files. A threshold shift is the vacuum step of a blank, which is the same stack with a layer of HfO₂, less this stack's.", "check_against_measurements": "This method missed its check: for six elements, differences between mean shifts were 0.32 V off, where 0.25 was allowed and predicting no change gives 0.44. That supports a large change's direction, and not its size. The other quantities are unchecked. No measured shift was compared for Li. Measured with Sc alone, in other stacks: −0.05 V for a whole film of its oxide, with fixed charge taken out (Adachi et al., ECS Transactions 11(4), 157, 2007).", "limits": "There is no silicon channel, gate metal or fixed charge, and the layer was put at the interface by hand. The potentials have no explicit long-range electrostatics. PET-MAD's energies favour large dipoles more than r²SCAN's do, so it probably exaggerates differences between layers. The slab's free faces can set its gap. The melt's height is fixed by an assumed volume for each oxide, which the added thickness mostly repeats.", "note": "This is one small glass. Its step scatters from glass to glass by 0.6 to 1.2 V, depending on the layer, so only the mean of many is a prediction. A state's shares are as the DFT code divides it among the atoms, and another division would give other shares.", "zero_of_the_shifts": "The blank only adds HfO₂ to HfO₂, which should shift nothing, yet its vacuum step lies 0.26 ± 0.05 V from that of the stack with no layer, for an unknown cause. So the zero of these shifts is unsure by about that much, and those from the blank were mostly more negative than the measured ones.", "threshold_shift_of_all_cells_V": {"mean": -0.654, "standard_error": 0.082, "cells": 128, "mean_from_the_stack_with_no_layer": -0.389}, "r2SCAN": {"vacuum_step_hafnia_less_silica_eV": -0.856, "slab_gap_eV": 3.852, "highest_filled_state_shares": {"Si": 0.0, "O": 0.96, "Hf": 0.03, "Li": 0.0, "Sc": 0.01}, "lowest_empty_state_shares": {"Si": 0.01, "O": 0.34, "Hf": 0.26, "Li": 0.0, "Sc": 0.39}, "threshold_shift_V": -0.624, "largest_force_left_eV_per_angstrom": 0.617, "dopants": {"Li": {"effective_coordination_number": 3.05, "oxygen_bond_angstrom": 1.96, "share_of_its_oxygens_on_Si": 0.62, "share_of_its_oxygens_on_Hf": 0.46}, "Sc": {"effective_coordination_number": 4.7, "oxygen_bond_angstrom": 2.069, "share_of_its_oxygens_on_Si": 0.47, "share_of_its_oxygens_on_Hf": 0.68}}, "Si_O_Si_bridges": 40, "oxygens_on_one_Si": 16, "O_O_bonds": 0}, "structure_from_the_learned_potentials": {"cell_angstrom": [10.5, 10.5, 28.0], "elements": "Si O Si O O O O O O Si O O Si O O O Si O O O Si O O O Si O O O O O Si O Si Si Si Si Si Si O O O O O Si Si O O O Si O O Si O Si Si O O Si O Si O O O O Si O O O O O Si O O Hf O O O O O O O O Hf Hf O Hf O O Hf O O O O O O O O O Hf Hf Hf Hf Hf Hf Hf O Hf O O O O O Hf Hf Hf Hf O O O Hf O O O Hf O O O Hf O O O O O Hf Hf O O O O Hf O Hf O O Li Li Li O O Sc O O O Li O O Sc Sc O Sc", "tags": "0010100110000100011111110000010100001110001101101101011001100100011011102112212211121121212121122212121112211112112122112222112222121221121212211111111111111111", "positions_angstrom": [[4.132, 8.754, 5.889], [2.688, 8.373, 5.187], [1.092, 3.442, 15.883], [7.721, 10.191, 6.25], [8.219, 8.094, 12.701], [3.812, 10.216, 6.497], [1.936, 1.716, 6.008], [4.214, 2.615, 10.292], [5.922, 0.352, 12.657], [5.612, 3.394, 6.601], [0.353, 2.418, 8.097], [10.269, 0.332, 6.604], [8.254, 7.881, 8.425], [9.341, 2.894, 10.231], [8.756, 3.938, 7.86], [3.432, 5.638, 8.308], [9.342, 2.672, 8.691], [1.868, 1.745, 10.803], [0.671, 4.303, 11.564], [6.253, 1.234, 9.954], [7.02, 1.812, 17.971], [6.709, 3.763, 10.475], [8.68, 3.887, 12.427], [1.381, 6.249, 9.861], [0.407, 1.832, 6.559], [3.043, 1.366, 8.277], [9.001, 9.326, 8.408], [4.945, 4.82, 6.178], [0.233, 7.231, 5.509], [9.657, 10.416, 14.453], [9.237, 6.753, 5.947], [3.52, 7.88, 9.727], [8.638, 3.799, 6.233], [2.546, 6.866, 8.932], [3.883, 5.871, 6.752], [1.753, 7.31, 6.035], [0.744, 5.911, 11.314], [6.457, 0.077, 11.111], [5.763, 9.193, 10.553], [9.83, 2.774, 5.732], [2.514, 5.866, 5.857], [5.71, 3.415, 8.205], [1.738, 0.157, 13.093], [0.969, 0.715, 11.763], [7.04, 8.724, 6.031], [6.064, 3.665, 12.972], [1.614, 6.622, 12.44], [8.46, 1.379, 8.213], [5.731, 2.75, 9.689], [10.414, 1.865, 12.374], [4.424, 7.41, 6.777], [8.243, 7.03, 11.519], [5.634, 8.903, 5.227], [7.148, 4.252, 11.94], [9.982, 3.222, 11.663], [9.16, 6.843, 7.57], [8.917, 5.226, 5.52], [3.143, 1.415, 9.896], [7.991, 7.51, 9.962], [3.354, 1.25, 6.709], [6.888, 8.104, 7.553], [9.7, 6.356, 11.407], [7.098, 3.296, 5.936], [4.581, 2.198, 6.197], [8.854, 0.055, 7.363], [0.397, 10.04, 10.921], [8.029, 10.437, 11.36], [1.863, 7.658, 7.654], [7.108, 5.89, 11.948], [5.081, 4.555, 17.681], [4.154, 8.976, 10.729], [8.114, 7.74, 5.284], [9.267, 1.728, 22.758], [3.925, 5.347, 16.088], [8.139, 5.221, 18.732], [6.458, 1.726, 22.809], [9.268, 5.23, 22.756], [6.852, 9.379, 15.035], [1.528, 3.477, 20.997], [4.024, 8.727, 22.759], [10.247, 3.289, 16.85], [0.38, 8.45, 18.993], [10.218, 6.582, 15.501], [0.062, 10.475, 22.385], [3.8, 6.302, 14.312], [3.83, 3.432, 18.715], [4.019, 1.733, 22.754], [8.528, 5.39, 15.546], [7.896, 1.728, 21.286], [0.158, 5.274, 19.191], [4.06, 6.976, 20.8], [0.059, 1.643, 19.02], [9.274, 8.729, 22.759], [0.191, 10.402, 16.843], [3.317, 6.902, 17.032], [4.016, 5.23, 22.76], [6.457, 5.226, 22.81], [4.053, 3.484, 20.8], [2.684, 7.756, 13.621], [5.312, 6.977, 22.385], [4.996, 10.202, 15.079], [2.647, 5.228, 21.284], [7.051, 5.24, 16.944], [7.179, 8.815, 17.027], [2.142, 7.027, 18.563], [6.778, 3.478, 20.996], [0.065, 6.977, 22.381], [3.159, 9.422, 14.952], [8.222, 2.246, 14.569], [7.9, 0.505, 17.316], [0.633, 6.59, 17.198], [9.304, 3.476, 20.802], [9.542, 6.945, 18.654], [1.1, 10.23, 14.933], [7.895, 5.228, 21.285], [9.804, 3.495, 18.832], [9.307, 10.476, 20.801], [1.209, 5.228, 22.807], [0.676, 4.752, 14.973], [9.964, 10.273, 18.692], [1.208, 1.726, 22.812], [6.465, 8.729, 22.811], [6.782, 10.476, 20.993], [5.308, 3.478, 22.383], [8.934, 7.726, 16.724], [3.597, 10.456, 10.401], [6.783, 6.979, 20.999], [5.315, 10.476, 22.384], [1.532, 10.478, 20.997], [4.058, 10.474, 20.802], [8.011, 2.157, 19.194], [9.308, 6.979, 20.799], [6.32, 7.075, 17.094], [2.651, 8.728, 21.285], [2.644, 1.728, 21.286], [2.818, 5.137, 19.174], [2.969, 8.801, 19.126], [1.534, 6.979, 20.991], [7.208, 3.031, 16.9], [0.058, 3.476, 22.385], [2.582, 3.801, 16.595], [7.9, 8.728, 21.286], [1.215, 8.726, 22.808], [5.227, 9.846, 17.065], [4.905, 1.982, 12.743], [5.574, 5.711, 13.61], [9.333, 9.846, 10.264], [5.78, 4.862, 15.313], [4.964, 1.624, 14.927], [9.379, 1.425, 15.86], [0.848, 8.112, 14.669], [8.192, 8.775, 18.98], [5.463, 1.715, 18.445], [9.163, 3.975, 14.375], [3.856, 8.526, 12.247], [2.936, 1.658, 19.074], [4.064, 10.498, 18.731], [8.058, 9.946, 13.331], [1.032, 1.938, 15.241], [6.437, 2.936, 14.875]]}, "structure_after_r2SCAN": {"cell_angstrom": [10.5, 10.5, 28.0], "elements": "Si O Si O O O O O O Si O O Si O O O Si O O O Si O O O Si O O O O O Si O Si Si Si Si Si Si O O O O O Si Si O O O Si O O Si O Si Si O O Si O Si O O O O Si O O O O O Si O O Hf O O O O O O O O Hf Hf O Hf O O Hf O O O O O O O O O Hf Hf Hf Hf Hf Hf Hf O Hf O O O O O Hf Hf Hf Hf O O O Hf O O O Hf O O O Hf O O O O O Hf Hf O O O O Hf O Hf O O Li Li Li O O Sc O O O Li O O Sc Sc O Sc", "tags": "0010100110000100011111110000010100001110001101101101011001100100011011102112212211121121212121122212121112211112112122112222112222121221121212211111111111111111", "positions_angstrom": [[4.132, 8.754, 5.889], [2.688, 8.373, 5.187], [1.443, 3.785, 15.863], [7.721, 10.191, 6.25], [8.46, 8.092, 12.668], [3.812, 10.216, 6.497], [1.936, 1.716, 6.008], [4.045, 2.681, 10.266], [5.492, 0.505, 12.689], [5.612, 3.394, 6.601], [0.353, 2.418, 8.097], [10.269, 0.332, 6.604], [8.254, 7.881, 8.425], [9.388, 2.9, 10.235], [8.756, 3.938, 7.86], [3.432, 5.638, 8.308], [9.342, 2.672, 8.691], [1.606, 1.59, 10.62], [0.717, 4.404, 11.621], [6.143, 1.338, 10.069], [7.357, 2.202, 17.917], [6.573, 3.879, 10.473], [8.652, 4.048, 12.329], [1.473, 6.314, 9.966], [0.407, 1.832, 6.559], [3.043, 1.366, 8.277], [9.001, 9.326, 8.408], [4.945, 4.82, 6.178], [0.233, 7.231, 5.509], [10.078, 10.752, 14.499], [9.237, 6.753, 5.947], [3.578, 7.928, 9.593], [8.638, 3.799, 6.233], [2.546, 6.866, 8.932], [3.883, 5.871, 6.752], [1.753, 7.31, 6.035], [0.762, 6.018, 11.39], [6.269, 0.212, 11.28], [5.746, 9.306, 10.593], [9.83, 2.774, 5.732], [2.514, 5.866, 5.857], [5.71, 3.415, 8.205], [1.975, 0.486, 13.07], [0.882, 0.863, 11.947], [7.04, 8.724, 6.031], [6.075, 3.832, 13.0], [1.456, 6.815, 12.582], [8.46, 1.379, 8.213], [5.6, 2.823, 9.723], [10.44, 2.105, 12.496], [4.424, 7.41, 6.777], [8.299, 7.064, 11.482], [5.634, 8.903, 5.227], [7.104, 4.378, 11.903], [9.978, 3.371, 11.657], [9.16, 6.843, 7.57], [8.917, 5.226, 5.52], [3.034, 1.419, 9.889], [7.962, 7.604, 9.967], [3.354, 1.25, 6.709], [6.888, 8.104, 7.553], [9.698, 6.338, 11.207], [7.098, 3.296, 5.936], [4.581, 2.198, 6.197], [8.854, 0.055, 7.363], [-0.098, 10.116, 11.646], [7.834, 10.644, 11.578], [1.863, 7.658, 7.654], [7.088, 6.019, 11.909], [5.408, 4.96, 17.671], [4.148, 9.013, 10.641], [8.114, 7.74, 5.284], [9.59, 2.147, 22.694], [4.236, 5.731, 16.098], [8.436, 5.65, 18.696], [6.781, 2.144, 22.744], [9.591, 5.649, 22.692], [7.277, 9.767, 14.878], [1.851, 3.896, 20.933], [4.346, 9.145, 22.695], [10.584, 3.595, 16.798], [0.693, 8.854, 18.954], [10.505, 6.908, 15.478], [0.385, 10.894, 22.321], [3.927, 6.451, 14.246], [4.131, 3.839, 18.66], [4.341, 2.152, 22.69], [8.833, 5.725, 15.509], [8.218, 2.146, 21.222], [0.462, 5.673, 19.131], [4.382, 7.395, 20.736], [0.401, 2.06, 19.012], [9.597, 9.148, 22.695], [0.6, 10.803, 16.854], [3.581, 7.326, 16.932], [4.338, 5.649, 22.696], [6.78, 5.645, 22.746], [4.376, 3.903, 20.736], [2.792, 7.914, 13.636], [5.635, 7.396, 22.321], [5.356, 10.502, 14.842], [2.97, 5.647, 21.22], [7.359, 5.651, 16.909], [7.463, 9.217, 16.917], [2.45, 7.449, 18.506], [7.101, 3.896, 20.932], [0.388, 7.396, 22.317], [3.493, 9.668, 14.807], [8.517, 2.661, 14.603], [8.249, 0.924, 17.24], [0.935, 6.981, 17.16], [9.627, 3.895, 20.738], [9.844, 7.353, 18.595], [1.525, 10.578, 14.989], [8.218, 5.646, 21.221], [10.132, 3.89, 18.778], [9.63, 10.894, 20.737], [1.531, 5.647, 22.743], [1.014, 5.099, 14.977], [10.3, 10.686, 18.666], [1.531, 2.145, 22.748], [6.787, 9.148, 22.747], [7.104, 10.895, 20.929], [5.63, 3.896, 22.319], [9.219, 8.063, 16.66], [3.504, 10.463, 10.368], [7.106, 7.397, 20.935], [5.638, 10.894, 22.32], [1.854, 10.896, 20.933], [4.381, 10.893, 20.738], [8.346, 2.548, 19.14], [9.631, 7.398, 20.735], [6.592, 7.472, 16.988], [2.973, 9.147, 21.221], [2.967, 2.147, 21.222], [3.144, 5.563, 19.109], [3.301, 9.219, 19.054], [1.857, 7.398, 20.927], [7.487, 3.456, 16.893], [0.381, 3.895, 22.321], [2.912, 4.17, 16.612], [8.223, 9.146, 21.222], [1.538, 9.145, 22.744], [5.59, 10.184, 16.933], [4.818, 2.289, 13.03], [5.651, 5.893, 13.529], [9.106, 10.031, 10.352], [6.071, 5.226, 15.269], [5.245, 1.923, 14.986], [9.717, 1.767, 15.797], [1.098, 8.481, 14.701], [8.501, 9.196, 18.893], [5.812, 2.059, 18.398], [9.42, 4.334, 14.374], [3.813, 8.481, 12.109], [3.281, 2.05, 19.016], [4.429, 10.895, 18.643], [8.776, 9.964, 13.208], [1.468, 2.295, 15.198], [6.703, 3.269, 14.914]]}, "run_times": ["melt and quench of 2 cells with the learned potential PET-MAD, 64 runs (160 atoms): 2,253 to 5,041 s each on 4 vCPUs (AMD EPYC, Intel Xeon).", "r²SCAN relaxation, 128 runs (160 atoms): 98 to 742 s each on 16 vCPUs (AMD EPYC, Intel Xeon).", "HSE06 single point, 4 runs (160 atoms): 437 to 565 s each on 16 vCPUs (AMD EPYC)."]}